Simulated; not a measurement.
{"formula": "GeTe", "space_group": "R3m", "property": "point defect", "of": {"defect": "Si on Te's site"}, "method": {"name": "HSE06 supercell at one k-point, with the atoms relaxed from where r²SCAN+rVV10 left them after a search in PBEsol, and corrected for its size, with r²SCAN+rVV10's changes of energy in a larger supercell of 100 atoms", "program": "VASP 6.6.1, with our DFT code for the band gap and the permittivities, and pydefect 0.10.1 for the correction", "known_error": "This sort of defect wasn't checked systematically, but donors' levels deeper than 0.1 eV were 0.3 eV from measured ones on average, and anion vacancies' 0.5 eV; those tests had no larger supercell and no relaxation in the hybrid. This method failed a later check on impurities in Ge, which was that check's only host with a gap under 1 eV. It missed 9 of 19 measured levels, and we allowed at most a fifth. With each missed one put at a band edge, it was off by 31% of the gap on average, and a guess of mid-gap by 24%. That leaves out 11 more, which it hadn't settled or hadn't been run for."}, "notes": ["Charges from 0 to −2 were calculated, in a supercell of 50 atoms whose images lie 10.8 Å apart. There, at one mean-value k-point, away from Γ, VASP relaxed 14 defect structures with PBEsol, and then, with r²SCAN+rVV10, the best at each charge that the defect held. A relaxation stops, often at its first step in the second functional, once it is predicted to gain under 4 meV more in the first or 8 meV in the second, and that gain is counted. One that runs out of steps may have up to 50 meV left. The size correction (after Kumagai and Oba) uses a static permittivity of 39 to 104 by axis.", "Only the nearest neighbours are listed, so longer bonds may be left out.", "A shallow level's depth isn't the hybrid's own, since the model takes its mass and permittivity from the study in r²SCAN.", "The remaining notes are on the crystal's structure and ground state.", "A real form can lie above another if it is made at high pressure or temperature. DFT can also misrank two forms, as r²SCAN puts rutile above anatase, and hcp Co above bcc.", "Without spin–orbit coupling, a narrow gap in r²SCAN+rVV10 of a compound of Sb, Te, Hg or Tl can be too wide as well as too narrow."], "caution": "The crystal's structure or ground state is in some doubt; see the notes after the results.", "structure": {"cell": {"a": 4.172, "c": 10.81}, "sites": [["Ge", "3a", 0, 0, 0], ["Te", "3a", 0, 0, 0.4677]], "relaxed_in": "r²SCAN+rVV10", "starting_structure": "a calculated one from the Materials Project"}, "values": {"host_band_gap_eV": 0.73, "stable_charges": [0, -1, -2], "further_charges_may_be_stable": true, "transition_levels": [{"charges": "0/-1", "above_valence_band_eV": 0.0, "below_conduction_band_eV": 0.73, "kind": "shallow acceptor"}, {"charges": "-1/-2", "above_valence_band_eV": 0.0, "below_conduction_band_eV": 0.73, "kind": "shallow acceptor"}]}, "ground_state": {"method": "r²SCAN+rVV10", "program": "our DFT code", "energy_above_hull_meV_per_atom": 24, "magnetic_order": "none"}, "notes_on_the_results": {"notes": ["VASP then relaxed the perfect cell and three of the defect's structures in HSE06, on the same lattice but without dispersion forces. The perfect cell's atoms moved by up to 0.01 Å, which gained 0.02 eV, and the defect's structures were given the same moves beforehand. The valence-band top is the perfect cell's highest level, moved by r²SCAN's step from its k-point to the true top, and the gap of 0.7 eV is HSE06's by our DFT code. These values leave out spin–orbit coupling, which narrows the ground state's gap by 0.08 eV.", "With r²SCAN+rVV10, VASP also relaxed the states that are stable or nearly so in a larger supercell, of 100 atoms whose images lie 14.0 Å apart, and corrected them likewise. That changed their energies by +0.05 eV at −2. HSE06 wasn't run in that cell, and its energies at those charges are given the same changes.", "As the Fermi level rises through the gap, the defect's charge goes from 0 to −1, then −2. (0/−1) is shallow: no deeper state of its hole was found, and a hydrogen-like model with a calculated band mass of 0.18 free-electron masses binds it by under 0.01 eV. (−1/−2) is shallow: no deeper state of its hole was found, and a hydrogen-like model with a calculated band mass of 0.18 free-electron masses binds it by under 0.01 eV. No positive state was found to be stable in the gap.", "Counting from the valence-band top, the study from r²SCAN+rVV10's energies, in the same gap, has (0/−1) shallow, under 0.01 eV from the valence-band top by a hydrogen-like model; (−1/−2) shallow, under 0.01 eV from the valence-band top by a hydrogen-like model.", "At a charge of −2, it has 6 Ge at 2.55 to 2.82 Å, where Te had 6 Ge at 2.80 to 3.24 Å.", "At a charge of 0 it can rearrange, but the best such structure that was found misses being stable by 0.23 eV where it comes nearest: it has 5 Ge at 2.53 to 2.77 Å, where Te had 6 Ge at 2.80 to 3.24 Å (of which 1 Ge is now 4.02 Å away), and lies 0.8 Å off the site.", "The defect's own relaxation in HSE06 gained 0.03 eV at 0, 0.01 eV at −1 and 0.01 eV at −2.", "No run was made at a positive charge, since the search stops where PBEsol shows no level of the defect's own for more holes, so such a state isn't ruled out.", "The functionals r²SCAN+rVV10, HSE06 and DD-RSH-CAM agree that this defect can turn negative (an acceptor level), and that it is stable at a charge of 0, −1 and −2. A level counts here however deep it is, and needn't dope the crystal. Further charges may be stable in each. Of the levels that can be compared, (0/−1) differs most: r²SCAN+rVV10, HSE06 and DD-RSH-CAM make it shallow by the same hydrogen-like model, and differ by under 1% of the gap. These results aren't independent: each hybrid starts from r²SCAN+rVV10's structures and spins and tries no other charge, and r²SCAN+rVV10 takes HSE06's band edges.", "The remaining notes are on the crystal's structure and ground state.", "The crystal lies 24 meV per atom above another structure of this formula, one from Alexandria in space group R-3m, whose strongest bonds, judged by their lengths, form layers."]}, "run_times": {"this_property": ["Our DFT code, r²SCAN single point, 2 runs (2 atoms): 4 s (9×9×9 k-mesh) and 7 s (196 k-points) on 4 vCPUs (Intel Xeon).", "Our DFT code, r²SCAN single point with band energies, 4 runs (2 atoms): from 4 s (432 k-points, bands at 45 k-points) to 12 s (432 k-points, bands at 249 k-points) on 4 vCPUs, summing to 24 s.", "Our DFT code, HSE06 single point with band energies (2 atoms, 7×7×7 k-mesh, bands at 8 k-points): 24 s on 16 vCPUs (AMD EPYC).", "Our DFT code, r²SCAN DFPT Γ-point phonons, permittivity and Born charges with their ground state (2 atoms, 9×9×9 k-mesh, 18×18×18 k-mesh for the density and further k-points of its own for the field's response): 2.0 min on 4 vCPUs (AMD EPYC).", "pydefect, finite-size charge corrections, 10 runs: 2 to 3 s each on 4 vCPUs (AMD EPYC), summing to 22 s.", "Its runs, timed or not, include those on the perfect crystal, and the semilocal search for the defect's structures."]}}